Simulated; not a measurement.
{"material": "Na2In", "space_group": "C222_1 (20)", "method": "Plane-wave PAW DFT in our DFT code, on a perfect, fully ordered crystal, which may really be disordered, or stable only at another pressure or temperature. The main method, r²SCAN, relaxed it at 0 K within its space group, and searched its primitive cell for a lower electronic or magnetic state. Its Fermi surface is in r²SCAN, PBEsol, LAK (the meta-GGA of Lebeda, Aschebrock and Kümmel), HSE06 and r²SCAN with spin–orbit coupling, all from that structure and any moments, with no further search. Spin–orbit coupling is left out unless it's named. The interpolated bands were cut into sheets at a row of energies, for a thermal mean at 295 K, and Chambers's formula was summed over the electrons' semiclassical orbits on them, without magnetic breakdown. Except in any section on phonons, the scattering isn't calculated. Every state is assumed to have either the same mean free path λ or the same relaxation time, whose size then cancels from the weak-field Hall coefficient.", "definitions": "The Hall tensor R is that of E = (R B) × J, and is negative for electrons. Its mean is a third of its trace. The Hall density is 1/|eR|, from that mean, and counts the carriers only for a single round pocket. ρλ is the resistivity times an equal path, and its mean is that of the mean conductivity. The Hall mobility is the size of the mean R over the mean resistivity, so in an anisotropic metal it mixes directions. It's left out where the anisotropy is extreme, or puts it above the mobility for every choice of axes. The ballistic conductance is per area of the named plane. x lies along a, y in the plane of a and b, and z at right angles to both.", "tests": "Our tests, as shares of a Hall tensor's largest component (or of 0.5e-10 m³/C, if that is more), for assumed scattering: in the main method, finer meshes and sheets moved about 4,000 metals' tensors at 0 K by a median 0.3%, about one in 100 by over 10%, and the worst by 56%. Our own sum over the triangles stands in for the orbits where the usual sheets failed, where ρλ differs over tenfold between directions, or where the tensors at 0 and 295 K lie very far apart. In PBEsol, VASP with BoltzTraP2 repeated 131 cells of up to 8 atoms within a median 2.5% for equal paths and 5% for equal times, though a tenth were over about 20% off, and the worst 73%. The finer settings moved the mean transverse magnetoresistance at 100 T nm by a median 0.3% of itself and up to 20%, where it's over 0.001%. HSE06's k-mesh is twice as coarse as the others', and neither it nor the phonons' meshes were tested.", "lab_check": "Our Hall coefficients missed their lab check, which was fixed beforehand for equal paths. In 15 nonmagnetic compounds at room temperature, two of them silicides and none an aluminide, the main method's differed from the measured ones by a median 59%, with one sign wrong, and 5 of 14 elements' signs were wrong too. For equal times the compounds' differed by 57%, with no sign wrong. With the phonons' own scattering they differed by 39%, with no sign wrong, in the 14 that gave a value. Most of the measurements are of films or were read off figures, and three doubtful ones were left out. Other studies of three of our worst misses, which we looked for only afterwards, differ from those used by up to tenfold and lie nearer to ours, so these figures may overstate our errors up to twofold.", "doubts": ["Some of these results are doubtful; see the notes after them."], "with_the_phonons'_scattering": "Its phonons weren't calculated, so its stability is unchecked too.", "Hall_coefficient_at_295_K_for_assumed_scattering_1e-10_m3_C": {"r²SCAN": {"equal_mean_free_paths": {"field along a": -87.1, "field along b": -213.0, "field along c": -351.0, "mean": -217.0}, "equal_relaxation_times": {"field along a": -184.0, "field along b": -366.0, "field along c": -542.0, "mean": -364.0}}, "PBEsol": {"equal_mean_free_paths": {"field along a": -53.6, "field along b": -135.0, "field along c": -133.0, "mean": -107.0}, "equal_relaxation_times": {"field along a": -126.0, "field along b": -234.0, "field along c": -255.0, "mean": -205.0}}, "LAK": {"equal_mean_free_paths": {"field along a": -71.2, "field along b": -170.0, "field along c": -228.0, "mean": -156.0}, "equal_relaxation_times": {"field along a": -116.0, "field along b": -284.0, "field along c": -365.0, "mean": -255.0}}, "HSE06": {"equal_mean_free_paths": {"field along a": -95.8, "field along b": -233.0, "field along c": -369.0, "mean": -233.0}, "equal_relaxation_times": {"field along a": -225.0, "field along b": -393.0, "field along c": -574.0, "mean": -398.0}}, "r²SCAN with spin–orbit coupling": {"equal_mean_free_paths": {"field along a": -77.2, "field along b": -212.0, "field along c": -344.0, "mean": -211.0}, "equal_relaxation_times": {"field along a": -184.0, "field along b": -372.0, "field along c": -529.0, "mean": -361.0}}}, "its_mean_for_equal_paths": {"sign": "All 5 methods with a value have it negative, though they share that assumption.", "range_across_methods_1e-10_m3_C": 126.0, "as_percent_of_their_mean_size": 68.0}, "from_that_mean": {"r²SCAN": {"sign": "as of electrons", "Hall_density_1e22_per_cm3": 0.0288, "Hall_density_per_atom": 0.00842, "Hall_mobility_for_each_nm_of_path_cm2_V_s": 7.06}, "PBEsol": {"sign": "as of electrons", "Hall_density_1e22_per_cm3": 0.0583, "Hall_density_per_atom": 0.0171, "Hall_mobility_for_each_nm_of_path_cm2_V_s": 6.24}, "LAK": {"sign": "as of electrons", "Hall_density_1e22_per_cm3": 0.0399, "Hall_density_per_atom": 0.0117, "Hall_mobility_for_each_nm_of_path_cm2_V_s": 7.06}, "HSE06": {"sign": "as of electrons", "Hall_density_1e22_per_cm3": 0.0268, "Hall_density_per_atom": 0.00785, "Hall_mobility_for_each_nm_of_path_cm2_V_s": 7.21}, "r²SCAN with spin–orbit coupling": {"sign": "as of electrons", "Hall_density_1e22_per_cm3": 0.0296, "Hall_density_per_atom": 0.00866, "Hall_mobility_for_each_nm_of_path_cm2_V_s": 6.89}}, "by_band_in_r²SCAN_for_equal_paths": {"about": "The bands near the Fermi level, upwards in energy, but for those with next to no part. Two that a screw axis sticks together on a face of the zone count as one.", "bands": [{"percent_of_the_conductivity": 42.1, "part_of_the_mean_Hall_coefficient_1e-10_m3_C": 153.0}, {"percent_of_the_conductivity": 57.9, "part_of_the_mean_Hall_coefficient_1e-10_m3_C": -370.0}]}, "magnetoresistance": {"about": "The rise of the resistivity in a field, in % and to no finer than 0.001, for equal paths. It depends only on the field times the path. A mean is over fields and currents along x, y and z. These values have no lab check.", "transverse_mean": {"r²SCAN": {"100 T nm": 4.3, "1000 T nm": 200.0}, "PBEsol": {"100 T nm": 4.6, "1000 T nm": 170.0}, "LAK": {"100 T nm": 4.7, "1000 T nm": 180.0}, "HSE06": {"100 T nm": 4.4, "1000 T nm": 220.0}, "r²SCAN with spin–orbit coupling": {"100 T nm": 4.3, "1000 T nm": 200.0}}, "longitudinal_mean": {"r²SCAN": {"100 T nm": 0.68, "1000 T nm": 6.3}, "PBEsol": {"100 T nm": 1.4, "1000 T nm": 14.0}, "LAK": {"100 T nm": 0.98, "1000 T nm": 9.7}, "HSE06": {"100 T nm": 0.66, "1000 T nm": 5.7}, "r²SCAN with spin–orbit coupling": {"100 T nm": 0.63, "1000 T nm": 6.0}}, "in_r²SCAN_at_100_T_nm": {"field along x": {"current along x": 0.6, "current along y": 5.1, "current along z": 4.0}, "field along y": {"current along x": 5.2, "current along y": 1.0, "current along z": 5.2}, "field along z": {"current along x": 3.2, "current along y": 3.2, "current along z": 0.43}}}, "Fermi_surface": {"r²SCAN": {"rho_lambda_1e-16_ohm_m2": {"along a": 294.0, "along b": 387.0, "along c": 264.0, "mean": 307.0}, "mean_speed_1e5_m_s": 3.8, "ballistic_conductance_1e15_S_m2": {"(001)": 0.026, "(100)": 0.0252, "(010)": 0.0203, "(110)": 0.0238, "(101)": 0.0258, "(011)": 0.0254, "(111)": 0.0249}}, "PBEsol": {"rho_lambda_1e-16_ohm_m2": {"along a": 163.0, "along b": 204.0, "along c": 154.0, "mean": 171.0}, "mean_speed_1e5_m_s": 3.67, "ballistic_conductance_1e15_S_m2": {"(001)": 0.046, "(100)": 0.0454, "(010)": 0.0387, "(110)": 0.0433, "(101)": 0.0458, "(011)": 0.045, "(111)": 0.0442}}, "LAK": {"rho_lambda_1e-16_ohm_m2": {"along a": 219.0, "along b": 250.0, "along c": 201.0, "mean": 221.0}, "mean_speed_1e5_m_s": 3.68, "ballistic_conductance_1e15_S_m2": {"(001)": 0.0347, "(100)": 0.0341, "(010)": 0.0306, "(110)": 0.0332, "(101)": 0.035, "(011)": 0.0351, "(111)": 0.0342}}, "HSE06": {"rho_lambda_1e-16_ohm_m2": {"along a": 308.0, "along b": 422.0, "along c": 272.0, "mean": 323.0}, "mean_speed_1e5_m_s": 4.23, "ballistic_conductance_1e15_S_m2": {"(001)": 0.0252, "(100)": 0.024, "(010)": 0.019, "(110)": 0.0225, "(101)": 0.0247, "(011)": 0.0242, "(111)": 0.0237}}, "r²SCAN with spin–orbit coupling": {"rho_lambda_1e-16_ohm_m2": {"along a": 289.0, "along b": 382.0, "along c": 269.0, "mean": 306.0}, "mean_speed_1e5_m_s": 3.75, "ballistic_conductance_1e15_S_m2": {"(001)": 0.0257, "(100)": 0.0255, "(010)": 0.0206, "(110)": 0.0242, "(101)": 0.0259, "(011)": 0.0253, "(111)": 0.025}}}, "at_0_K": {"Hall_coefficient_1e-10_m3_C": {"r²SCAN": {"equal_mean_free_paths": {"field along a": -101.0, "field along b": -247.0, "field along c": -484.0, "mean": -278.0}, "equal_relaxation_times": {"field along a": -193.0, "field along b": -373.0, "field along c": -669.0, "mean": -412.0}}, "PBEsol": {"equal_mean_free_paths": {"field along a": -71.8, "field along b": -171.0, "field along c": -220.0, "mean": -154.0}, "equal_relaxation_times": {"field along a": -165.0, "field along b": -280.0, "field along c": -338.0, "mean": -261.0}}, "LAK": {"equal_mean_free_paths": {"field along a": -46.1, "field along b": -195.0, "field along c": -370.0, "mean": -203.0}, "equal_relaxation_times": {"field along a": -104.0, "field along b": -309.0, "field along c": -481.0, "mean": -298.0}}, "HSE06": {"equal_mean_free_paths": {"field along a": -131.0, "field along b": -260.0, "field along c": -494.0, "mean": -295.0}, "equal_relaxation_times": {"field along a": -244.0, "field along b": -400.0, "field along c": -684.0, "mean": -443.0}}, "r²SCAN with spin–orbit coupling": {"equal_mean_free_paths": {"field along a": -99.3, "field along b": -253.0, "field along c": -470.0, "mean": -274.0}, "equal_relaxation_times": {"field along a": -192.0, "field along b": -385.0, "field along c": -652.0, "mean": -409.0}}}, "largest_change_of_a_component_with_finer_meshes_and_sheets_in_r²SCAN": {"equal_mean_free_paths": {"1e-10_m3_C": 0.49, "percent_of_the_largest_component": 0.1}, "equal_relaxation_times": {"1e-10_m3_C": 1.5, "percent_of_the_largest_component": 0.2}}}, "copper_calculated_likewise": {"Hall_coefficient_at_295_K_1e-10_m3_C": {"with_the_phonons'_scattering": {"r²SCAN": -0.399, "PBEsol": -0.389, "RPBE": -0.477}, "equal_mean_free_paths": {"r²SCAN": -0.357, "PBEsol": -0.358, "LAK": -0.35, "HSE06": -0.375}, "equal_relaxation_times": {"r²SCAN": -0.452, "PBEsol": -0.453, "LAK": -0.444, "HSE06": -0.472}}, "transverse_magnetoresistance_at_100_T_nm_percent": {"r²SCAN": 0.027, "PBEsol": 0.027, "LAK": 0.027, "HSE06": 0.028}}, "structure_in_r²SCAN": {"conventional_cell": {"lengths_A": [8.7931, 13.7294, 11.6335], "angles_deg": [90.0, 90.0, 90.0]}, "primitive_vectors_A": [[4.3966, -6.8647, 0.0], [4.3966, 6.8647, 0.0], [0.0, 0.0, 11.6335]], "fractional_sites": [["Na", 0.0887, 0.0887, 0.0], ["Na", 0.9113, 0.9113, 0.5], ["Na", 0.4338, 0.5662, 0.25], ["Na", 0.5662, 0.4338, 0.75], ["Na", 0.7268, 0.4509, 0.4174], ["Na", 0.2732, 0.5491, 0.9174], ["Na", 0.5491, 0.2732, 0.0826], ["Na", 0.4509, 0.7268, 0.5826], ["Na", 0.9996, 0.3971, 0.1693], ["Na", 0.0004, 0.6029, 0.6693], ["Na", 0.6029, 0.0004, 0.3307], ["Na", 0.3971, 0.9996, 0.8307], ["Na", 0.1036, 0.348, 0.4577], ["Na", 0.8964, 0.652, 0.9577], ["Na", 0.652, 0.8964, 0.0423], ["Na", 0.348, 0.1036, 0.5423], ["In", 0.8304, 0.2562, 0.8776], ["In", 0.1696, 0.7438, 0.3776], ["In", 0.7438, 0.1696, 0.6224], ["In", 0.2562, 0.8304, 0.1224], ["In", 0.1222, 0.2269, 0.7244], ["In", 0.8778, 0.7731, 0.2244], ["In", 0.7731, 0.8778, 0.7756], ["In", 0.2269, 0.1222, 0.2756]]}, "notes_on_the_results": {"doubts": ["In r²SCAN, PBEsol, LAK, HSE06 and r²SCAN with spin–orbit coupling its Fermi surface is small, so a slight shift of its bands or slight doping could change these values greatly."]}, "run_times": ["r²SCAN relaxation of the crystal, with a search for lower electronic states, in our DFT code (24 atoms): 1,586 s on 32 vCPUs (Intel Xeon).", "r²SCAN Fermi sheets at 295 K, with their orbits in a magnetic field, in our DFT code (24 atoms): 132 s on 16 vCPUs (Intel Xeon).", "r²SCAN Fermi sheets at 0 K, with their orbits in a magnetic field, in our DFT code, 2 runs (24 atoms): 65 to 181 s each on 16 vCPUs (AMD EPYC).", "PBEsol Fermi sheets at 295 K, with their orbits in a magnetic field, in our DFT code (24 atoms): 154 s on 16 vCPUs (Intel Xeon).", "PBEsol Fermi sheets at 0 K, with their orbits in a magnetic field, in our DFT code (24 atoms): 82 s on 16 vCPUs (AMD EPYC).", "LAK Fermi sheets at 295 K, with their orbits in a magnetic field, in our DFT code (24 atoms): 331 s on 16 vCPUs (Intel Xeon).", "LAK Fermi sheets at 0 K, with their orbits in a magnetic field, in our DFT code (24 atoms): 265 s on 16 vCPUs (Intel Xeon).", "HSE06 Fermi sheets at 295 K, with their orbits in a magnetic field, in our DFT code (24 atoms): 249 s on 16 vCPUs (AMD EPYC).", "HSE06 Fermi sheets at 0 K, with their orbits in a magnetic field, in our DFT code (24 atoms): 217 s on 16 vCPUs (AMD EPYC).", "r²SCAN with spin–orbit coupling Fermi sheets at 295 K, with their orbits in a magnetic field, in our DFT code (24 atoms): 526 s on 16 vCPUs (Intel Xeon).", "r²SCAN with spin–orbit coupling Fermi sheets at 0 K, with their orbits in a magnetic field, in our DFT code (24 atoms): 597 s on 16 vCPUs (Intel Xeon)."]}